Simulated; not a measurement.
{"material": "amorphous AlYO₃ on Si", "family": "amorphous insulators on silicon, germanium and other cubic channels", "design": {"channel": "Si", "host": "Y", "guest": "Al", "share": 0.5, "nitrogen": 0}, "what": "one cell of amorphous AlYO₃", "formula": "Al22Y22O66", "method": "Quenched from the melt with the learned potential PET-MAD, which also gave the vibrations, and relaxed with its cell in r²SCAN (our DFT code). The gap with vibrations is from one snapshot, so its difference from the gap at rest is noisy. A gap is at Γ. It passes over one filled level for every 20 anions, and up to as many empty ones that are spread over fewer than ten atoms. The optical permittivity is from r²SCAN in VASP.", "check_against_measurements": {"summary": "This method failed its check, against internal photoemission from one group on 12 channels and photoemission from seven groups on silicon. Between channels, a change in the insulator's conduction edge over the channel's valence edge was 0.68 eV off (root mean square), where 0.5 was allowed and predicting no change gives 0.70. A change of insulator was 0.69 eV off for electrons, against 0.64, and 0.87 for holes, against 0.92. Without silica, both were about twice as far off as predicting no change. Against internal photoemission, the conduction edges of insulators other than silica lay 0.5 eV too low on silicon, on average, and 0.5 eV too high on germanium. Barriers for holes were 0.7 eV too high on average, and Al₂O₃'s and HfO₂'s on silicon 0.9 to 2.3 eV too high. Nine of the alloy channels weren't compared, SiGe among them. The channel's gap, which the barrier for electrons subtracts, is unchecked, as are the density, the permittivity and the bonds.", "properties": {}}, "caveats": ["By our own rule, a cell is partly crystallised if its cations' strongest Bragg peak is over half a perfect crystal's. Glassy ones have 0.15 to 0.4 of it, and some lie between.", "The hybrid's gaps of these glasses can miss those of real films by about 2 eV either way. Silica's is 9.9 eV against a measured 8.9 (Afanas'ev and Stesmans, 2000)."], "quench_ps": 13.8, "partly_crystallised": false, "density_g_cm3": 4.216, "optical_permittivity_zz": 3.293, "gap_ev": {"r2scan": 4.418, "hse06": 5.435, "dielectric_dependent_pbe0": 6.674, "dielectric_dependent_pbe0_with_vibrations": 6.559}, "cations": {"Al": {"anions_around": 4.5, "median_bond_angstrom": 1.802}, "Y": {"anions_around": 6.5, "median_bond_angstrom": 2.312}}, "largest_force_left_ev_angstrom": 0.057, "structure_from_learned_potential": {"lattice_angstrom": [[11.259, 0.0, 0.0], [0.0, 11.259, 0.0], [0.0, 0.0, 11.259]], "sites_fractional": [["O", 0.1053, 0.8496, 0.4621], ["O", 0.8173, 0.3859, 0.1896], ["O", 0.0804, 0.5964, 0.4277], ["Y", 0.7418, 0.2321, 0.0479], ["O", 0.4668, 0.7083, 0.6565], ["Al", 0.6093, 0.4658, 0.8657], ["O", 0.0072, 0.4734, 0.6544], ["O", 0.7714, 0.028, 0.6456], ["O", 0.944, 0.3155, 0.9972], ["Y", 0.852, 0.2038, 0.6205], ["O", 0.2993, 0.7146, 0.8602], ["Al", 0.209, 0.8019, 0.5863], ["O", 0.3152, 0.7611, 0.4727], ["O", 0.7061, 0.3241, 0.5537], ["Al", 0.5601, 0.5979, 0.3123], ["O", 0.4865, 0.8424, 0.2807], ["Al", 0.9658, 0.3673, 0.145], ["Y", 0.4041, 0.8732, 0.779], ["Al", 0.5822, 0.9081, 0.3817], ["Al", 0.2913, 0.2626, 0.8402], ["Al", 0.0056, 0.2177, 0.8901], ["O", 0.4606, 0.2349, 0.4237], ["O", 0.1588, 0.2449, 0.9243], ["Al", 0.1411, 0.7428, 0.8431], ["O", 0.9746, 0.066, 0.9026], ["O", 0.0439, 0.2786, 0.2433], ["O", 0.3893, 0.5738, 0.3509], ["O", 0.1995, 0.6474, 0.6423], ["O", 0.7439, 0.9042, 0.3906], ["O", 0.9709, 0.2824, 0.4829], ["O", 0.7434, 0.5363, 0.8933], ["Al", 0.7589, 0.0307, 0.2785], ["O", 0.4022, 0.2716, 0.9461], ["O", 0.1558, 0.7082, 0.2434], ["O", 0.2678, 0.0213, 0.3872], ["O", 0.0538, 0.6149, 0.888], ["Y", 0.1299, 0.0353, 0.7392], ["Y", 0.5238, 0.9575, 0.1145], ["Y", 0.8708, 0.5685, 0.7537], ["O", 0.6244, 0.0829, 0.9885], ["Y", 0.2938, 0.8458, 0.3007], ["O", 0.9527, 0.8168, 0.2205], ["O", 0.5335, 0.969, 0.5162], ["O", 0.2902, 0.5143, 0.061], ["O", 0.8383, 0.0956, 0.1555], ["Y", 0.5427, 0.1961, 0.8346], ["O", 0.1602, 0.0195, 0.1184], ["Al", 0.501, 0.1739, 0.2822], ["Y", 0.3624, 0.5545, 0.7389], ["O", 0.246, 0.4028, 0.7794], ["O", 0.3468, 0.8522, 0.0901], ["O", 0.1113, 0.8278, 0.9805], ["O", 0.7263, 0.8843, 0.177], ["Y", 0.8846, 0.861, 0.5569], ["Al", 0.2317, 0.9278, 0.0154], ["O", 0.0518, 0.4959, 0.1314], ["Y", 0.9698, 0.9749, 0.0835], ["Al", 0.7999, 0.7775, 0.2888], ["Al", 0.9634, 0.196, 0.3548], ["O", 0.5658, 0.6928, 0.4511], ["O", 0.3364, 0.3457, 0.2566], ["O", 0.8285, 0.6789, 0.0644], ["Y", 0.4173, 0.6714, 0.0296], ["Y", 0.7168, 0.3311, 0.3578], ["O", 0.2534, 0.3998, 0.4614], ["Y", 0.4444, 0.3805, 0.0992], ["O", 0.5621, 0.9981, 0.7611], ["O", 0.6893, 0.5598, 0.642], ["O", 0.7592, 0.2072, 0.8329], ["Y", 0.2188, 0.1554, 0.2428], ["Al", 0.4168, 0.6474, 0.4938], ["O", 0.9466, 0.6984, 0.6415], ["O", 0.571, 0.4501, 0.3783], ["Al", 0.6165, 0.6905, 0.602], ["O", 0.486, 0.5565, 0.89], ["O", 0.8108, 0.1522, 0.3736], ["O", 0.9996, 0.0169, 0.584], ["Al", 0.0582, 0.602, 0.5821], ["Al", 0.7362, 0.8031, 0.0402], ["Y", 0.3733, 0.0978, 0.5467], ["Al", 0.6359, 0.9559, 0.6299], ["Al", 0.0399, 0.7381, 0.3566], ["Al", 0.4075, 0.3972, 0.4083], ["O", 0.5621, 0.3771, 0.7462], ["O", 0.115, 0.8415, 0.7263], ["O", 0.2812, 0.9836, 0.8807], ["Y", 0.2036, 0.5099, 0.2941], ["Al", 0.1166, 0.02, 0.4704], ["O", 0.5287, 0.5594, 0.1534], ["O", 0.7066, 0.6481, 0.2667], ["Y", 0.1473, 0.4513, 0.9528], ["O", 0.4528, 0.4922, 0.5629], ["O", 0.1841, 0.139, 0.5648], ["O", 0.5995, 0.0479, 0.2927], ["O", 0.5834, 0.7961, 0.0002], ["Al", 0.6032, 0.4316, 0.6029], ["Y", 0.0197, 0.6861, 0.0858], ["O", 0.0127, 0.2299, 0.7348], ["O", 0.6994, 0.8133, 0.6404], ["O", 0.295, 0.9319, 0.6349], ["Y", 0.7174, 0.5326, 0.0983], ["O", 0.8918, 0.7345, 0.4104], ["O", 0.3637, 0.1797, 0.729], ["Y", 0.1281, 0.3297, 0.5921], ["Y", 0.7665, 0.0173, 0.8489], ["O", 0.5996, 0.269, 0.2075], ["O", 0.05, 0.0708, 0.3397], ["O", 0.4006, 0.1074, 0.184], ["O", 0.6186, 0.3718, 0.9923], ["O", 0.8379, 0.8835, 0.9584]]}, "structure_after_r2scan": {"lattice_angstrom": [[11.235, 0.014, -0.234], [0.014, 11.458, -0.171], [-0.234, -0.171, 11.039]], "sites_fractional": [["O", 0.1227, 0.8595, 0.4537], ["O", 0.831, 0.384, 0.172], ["O", 0.0779, 0.6134, 0.4233], ["Y", 0.736, 0.2329, 0.0566], ["O", 0.469, 0.6918, 0.6589], ["Al", 0.6114, 0.4522, 0.865], ["O", 0.0045, 0.4724, 0.6298], ["O", 0.776, 0.0167, 0.6627], ["O", 0.9992, 0.3489, 0.9715], ["Y", 0.8477, 0.1773, 0.5929], ["O", 0.3034, 0.7041, 0.8612], ["Al", 0.2165, 0.7992, 0.5809], ["O", 0.3123, 0.7383, 0.4671], ["O", 0.7106, 0.3134, 0.5599], ["Al", 0.5853, 0.5927, 0.3244], ["O", 0.4851, 0.8417, 0.2811], ["Al", 0.9808, 0.3744, 0.1294], ["Y", 0.4283, 0.8545, 0.7913], ["Al", 0.5806, 0.9099, 0.3846], ["Al", 0.2795, 0.2603, 0.8291], ["Al", 0.0021, 0.2232, 0.8748], ["O", 0.4484, 0.2426, 0.429], ["O", 0.1542, 0.1823, 0.8669], ["Al", 0.1433, 0.733, 0.8184], ["O", 0.9275, 0.1124, 0.946], ["O", 0.042, 0.2602, 0.2107], ["O", 0.4011, 0.5492, 0.349], ["O", 0.1901, 0.6557, 0.6547], ["O", 0.739, 0.9054, 0.4001], ["O", 0.9564, 0.2868, 0.441], ["O", 0.7553, 0.502, 0.8972], ["Al", 0.7506, 0.0279, 0.2898], ["O", 0.3752, 0.2894, 0.9522], ["O", 0.1522, 0.719, 0.2369], ["O", 0.2718, 0.0251, 0.3812], ["O", 0.0571, 0.6132, 0.8812], ["Y", 0.1693, 0.0299, 0.7343], ["Y", 0.5119, 0.9627, 0.1172], ["Y", 0.8722, 0.5413, 0.751], ["O", 0.6146, 0.0858, 0.0076], ["Y", 0.2924, 0.8472, 0.3023], ["O", 0.9472, 0.8189, 0.2227], ["O", 0.5344, 0.9681, 0.5212], ["O", 0.2968, 0.5282, 0.0773], ["O", 0.8422, 0.1075, 0.1856], ["Y", 0.5294, 0.1995, 0.8499], ["O", 0.1654, 0.0177, 0.1074], ["Al", 0.5077, 0.1824, 0.2906], ["Y", 0.3718, 0.5387, 0.74], ["O", 0.2332, 0.3988, 0.7763], ["O", 0.342, 0.8454, 0.0969], ["O", 0.1096, 0.8256, 0.9624], ["O", 0.7223, 0.892, 0.1812], ["Y", 0.8974, 0.8583, 0.5915], ["Al", 0.2314, 0.9162, 0.0097], ["O", 0.0542, 0.5099, 0.1364], ["Y", 0.9719, 0.9907, 0.0968], ["Al", 0.8024, 0.7874, 0.2998], ["Al", 0.9472, 0.1811, 0.3156], ["O", 0.5672, 0.6905, 0.4558], ["O", 0.3197, 0.3448, 0.2569], ["O", 0.8175, 0.6857, 0.0483], ["Y", 0.4232, 0.6714, 0.0376], ["Y", 0.7511, 0.3411, 0.3701], ["O", 0.2293, 0.4091, 0.4609], ["Y", 0.4417, 0.3878, 0.1128], ["O", 0.5625, 0.9991, 0.7672], ["O", 0.6878, 0.5527, 0.6497], ["O", 0.7244, 0.2134, 0.8509], ["Y", 0.2225, 0.1583, 0.237], ["Al", 0.4221, 0.6342, 0.4914], ["O", 0.9416, 0.6862, 0.6585], ["O", 0.6225, 0.468, 0.4126], ["Al", 0.6209, 0.684, 0.6103], ["O", 0.4986, 0.5563, 0.896], ["O", 0.803, 0.1419, 0.3924], ["O", 0.9966, 0.0228, 0.5715], ["Al", 0.0522, 0.6048, 0.5785], ["Al", 0.7323, 0.8139, 0.0379], ["Y", 0.3791, 0.0939, 0.5452], ["Al", 0.6378, 0.9497, 0.6391], ["Al", 0.0403, 0.7517, 0.354], ["Al", 0.3782, 0.3915, 0.4147], ["O", 0.5475, 0.3777, 0.7375], ["O", 0.1089, 0.8482, 0.7125], ["O", 0.3043, 0.9659, 0.8852], ["Y", 0.2016, 0.5289, 0.2894], ["Al", 0.1121, 0.0222, 0.4606], ["O", 0.5427, 0.5591, 0.1634], ["O", 0.7232, 0.6538, 0.2726], ["Y", 0.1559, 0.4681, 0.9511], ["O", 0.4449, 0.4807, 0.5557], ["O", 0.1861, 0.1358, 0.5604], ["O", 0.5925, 0.0494, 0.3006], ["O", 0.5768, 0.8104, 0.9864], ["Al", 0.6048, 0.4265, 0.5865], ["Y", 0.0129, 0.6979, 0.0728], ["O", 0.9764, 0.2503, 0.7219], ["O", 0.6967, 0.8089, 0.6553], ["O", 0.311, 0.9203, 0.6372], ["Y", 0.7252, 0.5349, 0.0969], ["O", 0.9014, 0.7571, 0.4258], ["O", 0.3611, 0.1724, 0.7297], ["Y", 0.1057, 0.3235, 0.5757], ["Y", 0.7567, 0.0297, 0.8635], ["O", 0.6078, 0.2788, 0.2284], ["O", 0.0471, 0.065, 0.3217], ["O", 0.4053, 0.1219, 0.1818], ["O", 0.6044, 0.3652, 0.9975], ["O", 0.8396, 0.8961, 0.9695]]}, "run_times": ["r²SCAN and HSE06 on the channel's crystal in our DFT code (8 atoms): 26 s on 16 vCPUs (Intel Xeon).", "melt, quench and vibrations of the glass with PET-MAD, 6 runs (110 atoms): 1,494 to 2,301 s each on 4 vCPUs (AMD EPYC).", "r²SCAN relaxation of the glass in our DFT code, 6 runs (110 atoms): 90 to 662 s each on 16 vCPUs (AMD EPYC, Intel Xeon).", "levels of the glass in our DFT code, once with HSE06 and twice with dielectric-dependent PBE0, 6 runs (110 atoms): 173 to 328 s each on 16 vCPUs (AMD EPYC, Intel Xeon).", "melt and quench of the insulator on the channel with PET-MAD, 10 runs (224 atoms): 811 to 1,149 s each on 16 vCPUs (AMD EPYC, Intel Xeon).", "r²SCAN relaxation of the stack in our DFT code, 10 runs (224 atoms): 106 to 423 s each on 16 vCPUs (AMD EPYC, Intel Xeon)."]}